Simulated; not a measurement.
{"formula": "CH5ClNO3PZn", "space_group": "P2_1/c", "property": "effective masses", "method": {"name": "r²SCAN+rVV10 without spin–orbit coupling or phonons, as the bare bands' conductivity masses, averaged over each edge's carriers at 300 K", "program": "The DFT code and BoltzTraP2 26.3.1", "known_error": "We have no test on bands as narrow as its holes', whose masses depend strongly on the functional, and whose real carriers often hop as small polarons, while in our tests the electrons' masses of 12 semiconductors were 8% off HSE06's."}, "notes": ["A carrier's mass is the harmonic mean over directions.", "The distance to the next band is the least at one k-point, among the states within 0.1 eV of the edge.", "Values are capped at 50 mₑ. A heavier mass is only rough, and the interpolation's noise can make it far too light.", "Coordinates of k are in the reciprocal axes of the conventional cell.", "The remaining notes are on the crystal's structure and ground state.", "The gap in r²SCAN+rVV10 is typically 20 to 30% too narrow, by our tests."], "values": {"electron_mass_mₑ": 0.68, "electron_masses_by_direction_mₑ": {"at 28° from [101]": 0.55, "along b": 0.56, "at 3° from [10−1]": 1.2}, "electron_mass_within_layers_mₑ": 0.76, "electron_density_of_states_mass_mₑ": 0.72, "effective_density_of_conduction_states_at_300_K_per_cm3": 1.5e+19, "conduction_bottom_at": "Γ", "distance_to_the_next_conduction_band_eV": 0.45, "hole_mass_mₑ": 9.6, "hole_masses_by_direction_mₑ": {"along a": 3.8, "normal to the ab plane": 33, "along b": "over 50"}, "hole_mass_within_layers_mₑ": 6.8, "hole_density_of_states_mass_mₑ": 13, "effective_density_of_valence_states_at_300_K_per_cm3": 1.1e+21, "valence_top_at": "near k = (0.47, 0, −0.33)", "distance_to_the_next_valence_band_eV": 0.0}, "structure": {"cell": {"a": 4.686, "b": 15.547, "c": 8.074, "beta": 107.23}, "sites": [["N", "4e", 0.2089, 0.1039, 0.1727], ["H", "4e", 0.0816, 0.527, 0.2366], ["H", "4e", 0.0421, 0.1326, 0.0767], ["H", "4e", 0.2762, 0.0408, 0.4115], ["H", "4e", 0.2856, 0.0518, 0.1195], ["H", "4e", 0.3854, 0.1471, 0.2116], ["Zn", "4e", 0.4166, 0.6807, 0.8296], ["C", "4e", 0.0955, 0.0738, 0.3163], ["P", "4e", 0.0487, 0.6629, 0.0864], ["O", "4e", 0.2078, 0.6202, 0.9689], ["O", "4e", 0.2097, 0.2212, 0.5068], ["O", "4e", 0.2688, 0.7077, 0.241], ["Cl", "4e", 0.4469, 0.5869, 0.625]], "relaxed_in": "r²SCAN+rVV10", "starting_structure": "a measured one from the Crystallography Open Database"}, "ground_state": {"method": "r²SCAN+rVV10", "program": "dft", "energy_above_hull_meV_per_atom": 61, "magnetic_order": "none"}, "notes_on_the_results": {"notes": ["Holes, whose edge lies at a point near k = (0.47, 0, −0.33): 3.80 mₑ along a, 33.1 normal to the ab plane and 52 along b, with a harmonic mean of 9.60. Within the layers the mass runs from 3.80 mₑ along a to 33.1 normal to the ab plane, with a harmonic mean of 6.82. Their density-of-states mass, with all bands and valleys, is 12.6 mₑ. At the edge's own wavevector, the next band lies 0.02 eV lower. Among the states within 0.1 eV of the edge, that vertical distance falls to zero."]}, "run_times": {"this_property": ["r²SCAN+rVV10 single point with band energies, 7 runs (52 atoms, 20 k-points): from 9 s (bands at 1 k-point) to 75 s (bands at 219 k-points) on 16 vCPUs (AMD EPYC), summing to 4.9 min.", "BoltzTraP2, band interpolation and Boltzmann transport (52 atoms, 12 bands, 588 irreducible k-points): 14 s on 4 vCPUs (AMD EPYC).", "Together these used 80 vCPU-minutes."]}}